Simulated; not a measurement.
{"series": "Exchange of hydroxide, oxide or water for C₂H₅NO₂, to give W(VI) with 1 × acetohydroxamate, at a net charge of q", "what_changes": "the net charge q, by protons", "about": "These values are gathered from the members' own records, and the series may have further members that aren't given here. A pair of members is compared in the methods that have both. The methods disagree on it if two put it in opposite orders, each by more than any stated margin, and it's otherwise too close to tell if one is within that margin. Signs are counted likewise. A percentage is null where the mean size is within the margin. Agreement between methods doesn't show that they're right.", "quantities": [{"quantity": "log₁₀ K of exchange, with 12 outer waters", "methods_and_checks": ["Single points in def2-TZVPD and SMD water, with any CCSD(T) in a local approximation (DLPNO) and near its basis limit, on B3LYP-D4's structures and vibrations of the lowest forms that a learned potential proposed, at 25 °C. Any CCSD(T) has ωB97M-V's outer waters. All methods share their arrangements, which scatter by about 6 kJ/mol a solute, so small differences between members may be chance. We found too few measured constants of this sort to check it. As a rough guide, this is the check of our binding constants. Against 553 binding constants that were measured, or follow from measured constants, ωB97M-V's values with 12 outer waters were 2.5 powers of ten off on average (50% of their mean size), with a mean error of +1.8.", {"for": ["q = 0", "q = −1"], "about": "The local approximation can err more for a metal's oxo ions than for other species. On seven such reactions it was within 0.04 eV of canonical CCSD(T) for four, and off by 1.0, 2.2 and 2.3 powers of ten for the rest, the last being for HMnO₄'s pKa with no outer waters, which it puts at −2.0 against the canonical −4.3 (about 50% off)."}], "members": [{"member": "q = 0", "note": "[WO₂(OH)₂(H₂O)₂] + C₂H₅NO₂ ⇌ [WO₂(C₂H₄NO₂)(OH)(H₂O)] + 2 H₂O.", "ωB97M-V": 6.1, "PBE0-D3(BJ)": 7.2, "r²SCAN-D4": 6.3, "CCSD(T)": 7.4}, {"member": "q = −1", "note": "[WO₃(OH)]⁻ + C₂H₅NO₂ ⇌ [WO₂(C₂H₄NO₂)(OH)₂]⁻.", "ωB97M-V": 5.4, "PBE0-D3(BJ)": 2.6, "r²SCAN-D4": 5.6, "CCSD(T)": 4.9}, {"member": "q = −2", "note": "[WO₄]²⁻ + C₂H₅NO₂ ⇌ [WO₃(C₂H₃NO₂)(H₂O)]²⁻.", "ωB97M-V": 0.7, "PBE0-D3(BJ)": -2.3, "r²SCAN-D4": 0.4}], "agreement": {"margin": 0.5, "all methods": {"on_each_member's_sign": {"agree": 2, "disagree": 1}, "on_each_pair's_order": {"agree": 3, "disagree": 0}}, "PBE0-D3(BJ) against ωB97M-V": {"on_each_member's_sign": {"agree": 2, "disagree": 1}, "on_each_pair's_order": {"agree": 3, "disagree": 0}, "mean_difference": -1.57, "mean_absolute_difference_as_percent_of_the_mean_size": 56.6, "mean_absolute_difference_in_changes_between_members_as_percent_of_their_mean_size": 75.9}, "r²SCAN-D4 against ωB97M-V": {"on_each_member's_sign": {"agree": 2, "disagree": 0, "too_close_to_tell": 1}, "on_each_pair's_order": {"agree": 3, "disagree": 0}, "mean_difference": 0.0333, "mean_absolute_difference_as_percent_of_the_mean_size": 5.7, "mean_absolute_difference_in_changes_between_members_as_percent_of_their_mean_size": 9.3}, "CCSD(T) against ωB97M-V": {"on_each_member's_sign": {"agree": 2, "disagree": 0}, "on_each_pair's_order": {"agree": 1, "disagree": 0}, "mean_difference": 0.4, "mean_absolute_difference_as_percent_of_the_mean_size": 15.7, "mean_absolute_difference_in_changes_between_members_as_percent_of_their_mean_size": 257.1}}}, {"quantity": "log₁₀ K of exchange, with no outer waters", "methods_and_checks": ["Single points in def2-TZVPD and SMD water, with any CCSD(T) in a local approximation (DLPNO) and near its basis limit, on B3LYP-D4's structures and vibrations of the lowest forms that a learned potential proposed, at 25 °C. Each species' form was chosen by ωB97M-V, allowing for outer waters, and so needn't be its lowest without them, or in another method. We found too few measured constants of this sort to check it. As a rough guide, this is the check of our binding constants. Against 553 binding constants that were measured, or follow from measured constants, ωB97M-V's values with no outer waters were 9.3 powers of ten off on average (185% of their mean size), with a mean error of +9.3.", "The local approximation can err more for a metal's oxo ions than for other species. On seven such reactions it was within 0.04 eV of canonical CCSD(T) for four, and off by 1.0, 2.2 and 2.3 powers of ten for the rest, the last being for HMnO₄'s pKa with no outer waters, which it puts at −2.0 against the canonical −4.3 (about 50% off)."], "members": [{"member": "q = 0", "note": "[WO₂(OH)₂(H₂O)₂] + C₂H₅NO₂ ⇌ [WO₂(C₂H₄NO₂)(OH)(H₂O)] + 2 H₂O.", "ωB97M-V": 7.7, "PBE0-D3(BJ)": 8.0, "r²SCAN-D4": 7.7, "LC-ωPBE-D3(BJ)": 8.3, "CCSD(T)": 8.9}, {"member": "q = −1", "note": "[WO₃(OH)]⁻ + C₂H₅NO₂ ⇌ [WO₂(C₂H₄NO₂)(OH)₂]⁻.", "ωB97M-V": 3.5, "PBE0-D3(BJ)": 2.0, "r²SCAN-D4": 4.2, "LC-ωPBE-D3(BJ)": 3.5, "CCSD(T)": 3.0}, {"member": "q = −2", "note": "[WO₄]²⁻ + C₂H₅NO₂ ⇌ [WO₃(C₂H₃NO₂)]²⁻ + H₂O.", "ωB97M-V": 1.9, "PBE0-D3(BJ)": 0.8, "r²SCAN-D4": 2.3, "LC-ωPBE-D3(BJ)": 0.7}]}, {"quantity": "the product's shortest bond from the centre to that ligand, in Å", "methods_and_checks": ["B3LYP-D4 in C-PCM water, with no outer waters. Each species' form was chosen by ωB97M-V, allowing for outer waters, and so needn't be its lowest without them, or in another method."], "members": [{"member": "q = 0", "note": "In [WO₂(C₂H₄NO₂)(OH)(H₂O)].", "B3LYP-D4": 2.044}, {"member": "q = −1", "note": "In [WO₂(C₂H₄NO₂)(OH)₂]⁻.", "B3LYP-D4": 2.139}, {"member": "q = −2", "note": "In [WO₃(C₂H₃NO₂)]²⁻.", "B3LYP-D4": 2.03}]}]}